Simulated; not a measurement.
{"formula": "VSe2", "space_group": "C2/m", "property": "optical response and colour of a metal", "method": {"name": "r²SCAN+rVV10", "program": "dft", "known_error": "In our tests on 21 metals, its reflectance near 633 nm missed the measured one by 4 percentage points in the median, but by 19 to 28 in copper, TiN and AuAl₂, and in an earlier test by 38 in VN."}, "notes": ["The spectrum is that of independent particles, without local fields or spin–orbit coupling. The free electrons' damping isn't calculated, but taken as 0.1 eV. The transitions between bands are smeared by 0.1 eV, and their lifetimes, which would smooth peaks and dips, are left out.", "A reflectance is a flat surface's at normal incidence, and the colour is that of its mirror reflection in daylight. They and ε are means over polarisations. The film is free-standing and has that mean ε, and the sunlight is AM1.5G. The sphere is far smaller than the wavelength, and a value for a range is a mean over photon energy. The dip is the lowest clear local minimum from 390 to 750 nm, and its place is only rough.", "These are the figures of the magnetic order that is given, and can change much with that order. The plasma energy and colour can be far off if the moments are false. Local fields would change ε most for light polarised perpendicular to its layers.", "The lowest plasmon is taken as the first energy at which ε₁ rises through zero with an ε₂ under 2, or under 5 if that zero is sharp. The strongest peak of energy loss can lie far higher.", "The remaining notes are on the crystal's structure and ground state.", "Without a U, r²SCAN+rVV10 can turn an insulating sulfide or selenide with moments into a metal, as r²SCAN did GaV₄S₈ in our tests, though most such metals had no gap in HSE06 either.", "r²SCAN+rVV10 can give a metal moments that are too large, or that the real one lacks, and can choose the wrong order."], "caution": "The crystal's structure or ground state is in some doubt; see the notes after the results.", "values": {"unscreened_plasma_energy_of_free_electrons_eV": 1.93, "least_unscreened_plasma_energy_over_polarisations_eV": 0.38, "polarisation_of_plasmon_and_onset": "in the direction in which the crystal conducts best", "lowest_plasmon_eV": 6.88, "interband_onset_eV": null, "reflectance_percent": {"450 nm": 31, "550 nm": 42, "633 nm": 44, "650 nm": 44}, "permittivity_at_633_nm": {"ε1": 4.2, "ε2": 12}, "dip_in_reflectance": {"wavelength_nm": 450, "reflectance_percent": 31}, "interband_ε2": {"0.5 eV": 12, "0.75 eV": 9.3, "1 eV": 14, "1.25 eV": 17, "1.5 eV": 20, "2 eV": 12, "3 eV": 7.9, "5 eV": 7.5}, "colour_CIELAB": {"L*": 70, "a*": 0, "b*": 12, "C*": 12}, "sunlight_absorbed_by_an_opaque_piece_percent": 58, "daylight_through_a_10_nm_film_percent": 42, "width_of_hyperbolic_range_eV": 0.0, "absorption_of_a_small_sphere_in_water_um2_per_um3": {"400 to 700 nm": 15, "700 to 1350 nm": 3.9}, "mean_interband_ε2_from_800_to_2500_nm": 14}, "structure": {"cell": {"a": 5.821, "b": 3.438, "c": 6.597, "beta": 107.16}, "sites": [["V", "2a", 0, 0, 0], ["Se", "4i", 0.2517, 0, 0.7556]], "relaxed_in": "r²SCAN+rVV10", "starting_structure": "a calculated one from the Open Quantum Materials Database"}, "ground_state": {"method": "r²SCAN+rVV10", "program": "dft", "energy_above_hull_meV_per_atom": 16, "magnetic_order": "ferromagnetic", "kind_of_order_is_decided_in_this_method": false}, "notes_on_the_results": {"notes": ["The free electrons' plasma energy is 1.93 eV (2.4 along b, 2.3 along a and 0.4 perpendicular to the ab plane). The plasmon is given for light polarised in the direction in which the crystal conducts best. That polarisation's ε₁ first rises through zero at 0.58 eV, but with an ε₂ of 13 that is too damped to count as a plasmon. The lowest zero that is sharp, or has little loss, is the plasmon at 6.88 eV.", "Up to 8 eV, the mean ε₂ of the transitions between bands has local peaks of 20 at 1.5 eV and 12 at 3.7 eV. For light polarised in the direction in which the crystal conducts best, the ε₂ of the transitions between bands is already over 1 at 0.3 eV, the lowest energy that is looked at, so no onset is given. A clear window, in which it stays under 1 just above the plasmon, is looked for only where the plasmon lies under 5 eV.", "At 633 nm, by axis, ε is −4.2 + 14i along a, 6.1 + 17i along b and 11 + 3.5i perpendicular to the ab plane. Depending on the polarisation, the reflectance runs from 30 to 55%, a contrast of 25 points.", "Between 0.5 and 5 eV, a small sphere of it in water absorbs with its most prominent peak at 2.48 eV, where its cross-section for each volume is 20 μm² per μm³ and ε is 0.19 + 7.2i for the polarisation that absorbs most. By 5 eV that cross-section has risen further, to 67. The sphere's plasmon needs ε₁ near −3.5 and a small ε₂.", "From 1.58 eV to 2.46 eV, ε₁ is negative for one polarisation and positive for another, and that is the widest of several such stretches. But to count as hyperbolic it has to be larger in size than ε₂ in both, and no such range is 0.05 eV wide. Within that stretch it comes nearest at 1.76 eV, where ε is −8.2 + 20i along a and 10 + 3.6i perpendicular to the ab plane.", "The remaining notes are on the crystal's structure and ground state.", "Another structure of this formula, one built by analogy with a form of TaSe₂, in space group R3m, lies 11 meV per atom below the crystal.", "Another structure of this formula, one from the Materials Project in space group P-3m1, lies 6 meV per atom below the crystal.", "The magnetic order is undecided, since the lowest states are too close to rank with confidence."]}, "run_times": {"this_property": ["r²SCAN+rVV10 single point with independent-particle optics (3 atoms, 4,000 k-points, 48 bands, k·p interpolation between the k-points, spin-polarised): 99 s on 16 vCPUs (Intel Xeon)."]}}